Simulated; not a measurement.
{"formula": "YIr2CuB", "space_group": "P4/mmm", "property": "electric field gradients and quadrupole couplings", "method": {"name": "r²SCAN", "program": "dft", "known_error": "These runs use's own PAW data, which differ from the ground state's."}, "notes": ["The gradients are for atoms at rest. Vzz is the tensor's principal value of largest size. A coupling is the size of eQVzz/h, for the isotope's tabulated quadrupole moment Q (Stone, IAEA, INDC(NDS)-0833, 2021).", "Spin–orbit coupling is left out, which can move the gradients at and beside Ir. In our tests it moved some heavy elements' by next to nothing, and Bi's in Bi₂Se₃ by over half."], "caution": "Some of these results are doubtful; see the notes after them.", "structure": {"cell": {"a": 4.186, "c": 4.168}, "sites": [["Y", "1a", 0, 0, 0], ["Ir", "2e", 0, 0.5, 0.5], ["Cu", "1c", 0.5, 0.5, 0], ["B", "1d", 0.5, 0.5, 0.5]], "relaxed_in": "r²SCAN", "starting_structure": "a calculated one from the Alexandria database"}, "values": {"sites": {"Y": {"Vzz_1e21_V_per_m2": -8.29, "asymmetry": 0.0}, "Ir": {"Vzz_1e21_V_per_m2": 23.7, "asymmetry": 0.79, "Vzz_axis": "along c", "isotope": "191Ir", "quadrupole_coupling_size_MHz": 468, "highest_NQR_line_MHz": 257}, "Cu": {"Vzz_1e21_V_per_m2": -2.68, "asymmetry": 0.0, "isotope": "63Cu", "quadrupole_coupling_size_MHz": 14.3, "highest_NQR_line_MHz": 7.14}, "B": {"Vzz_1e21_V_per_m2": 1.13, "asymmetry": 0.0, "isotope": "11B", "quadrupole_coupling_size_MHz": 1.11, "highest_NQR_line_MHz": 0.553}}}, "ground_state": {"method": "r²SCAN", "program": "dft", "energy_above_hull_meV_per_atom": 106, "magnetic_order": "none"}, "notes_on_the_results": {"notes": ["By Löwdin's projections in the DFT code, Ir's d orbitals hold 8.03 electrons, and dxy + dx²−y² − (dxz + dyz)/2 − dz² is −0.35, with z along the axis of Vzz. These counts move charge from anions to cations, so they compare only between sites with like neighbours, and to about 0.03 electron. A positive imbalance makes Vzz more positive, but uneven p orbitals, which aren't counted, often outweigh it.", "The gradient at Ir is less sure than the known error says.", "At Y, Cu and B, a coarser mesh of k-points may change the gradient by up to a quarter, or by 0.04 × 10²¹ V/m² where it is small."]}, "run_times": {"this_property": ["r²SCAN single point with electric field gradients (5 atoms, 5,200 k-points): 31 s on 4 vCPUs (Intel Xeon).", "r²SCAN single point with electric field gradients on a coarser k-mesh as a check (5 atoms, 2,420 k-points): 25 s on 4 vCPUs (Intel Xeon).", "r²SCAN single point (5 atoms, 1,152 k-points): 9 s on 4 vCPUs (AMD EPYC).", "Together these used 4.3 vCPU-minutes."]}}